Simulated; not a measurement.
{"formula": "TaOI2Br", "space_group": "C2/m", "property": "spin–orbit splittings at the band edges", "method": {"name": "r²SCAN with spin–orbit coupling", "program": "dft", "known_error": "In our tests on 11 semiconductors with no atom heavier than tellurium, r²SCAN's split-off energies were typically 5% under the measured ones (in Carrier and Wei, arXiv:cond-mat/0403409), while its gaps are usually too narrow, and its spin splittings have had only one test against measurement (Sakano et al., arXiv:1205.3005)."}, "notes": ["The bands, and so the gap, were made self-consistent with spin–orbit coupling, with no atom moved.", "The crystal has an inversion, which with time reversal keeps every level twofold, so no band's spins are split.", "Coordinates of k are in the reciprocal axes of the conventional cell.", "The remaining notes are on the crystal's structure and ground state.", "The gap of a halide in r²SCAN+rVV10 is typically 25 to 35% too narrow, by our tests."], "values": {"r²SCAN_gap_without_the_coupling_eV": 1.38, "r²SCAN_gap_with_the_coupling_eV": 1.31, "valence_top_at": "near k = (0.33, 0, −0.17)", "conduction_bottom_at": "near k = (0.25, 0, 0.04)", "valence_spin_splitting_meV": 0, "valence_spin_splitting_coefficient_α_eV_Å": 0, "conduction_spin_splitting_meV": 0, "conduction_spin_splitting_coefficient_α_eV_Å": 0}, "structure": {"cell": {"a": 14.419, "b": 3.845, "c": 12.518, "beta": 122.71}, "sites": [["Ta", "4i", 0.1333, 0, 0.2034], ["O", "4i", 0.3745, 0, 0.8111], ["I", "4i", 0.1065, 0, 0.9557], ["I", "4i", 0.3506, 0, 0.313], ["Br", "4i", 0.118, 0, 0.3879]], "relaxed_in": "r²SCAN+rVV10", "starting_structure": "a calculated one, made by putting other elements into a structure from the Materials Project or the Crystallography Open Database and relaxing it with the learned potential PET-OMat"}, "ground_state": {"method": "r²SCAN+rVV10", "program": "dft", "energy_above_hull_meV_per_atom": 7, "magnetic_order": "none"}, "notes_on_the_results": {"notes": ["Without the coupling, neither edge is a threefold level that lies clear of the other bands, so no split-off energy is given."]}, "run_times": {"this_property": ["r²SCAN single point, 2 runs (10 atoms): 10 s (36 k-points) and 12 s (135 k-points) on 4 vCPUs.", "r²SCAN single point with band energies, 3 runs (10 atoms, 36 k-points): from 13 s (bands at 15 k-points) to 20 s (bands at 100 k-points) on 4 vCPUs (Intel Xeon), summing to 51 s.", "r²SCAN+SOC single point with band energies (10 atoms, 36 k-points, with a search for the band edges over many further k-points): 15 s on 16 vCPUs (Intel Xeon).", "Together these used 8.9 vCPU-minutes."]}}